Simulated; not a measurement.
{"formula": "AgPt2Se3", "space_group": "P-3m1", "property": "Seebeck coefficient against doping and temperature", "of": {"carriers": "holes"}, "method": {"name": "Boltzmann equation at a constant relaxation time, on HSE06's bands with spin–orbit coupling, as our own script fitted them to its levels and r²SCAN's", "program": "The DFT code and BoltzTraP2 26.3.1", "known_error": "In our tests on 16 doped crystals with gaps under 1 eV in r²SCAN, it missed 66 measured coefficients by 20 μV/K in the median, and nine in ten by under 70."}, "notes": ["BoltzTraP2 interpolated the bands from 419 k-points that symmetry leaves distinct, and misses further points near the edges by about 2 meV.", "The undoped values hang on the gap, and the coefficient above all on the assumption that electrons and holes have the same relaxation time. At 300 K they hold only for a perfect crystal, since a real one's defects can outnumber so few carriers. At 300 K the coefficient can be tens of μV/K off, since the sums count no state over 18 kT from the Fermi level.", "Each mass is that of one parabolic band with as many holes and the same conductivity or Seebeck coefficient. Those are of the holes alone, and count the undoped crystal's own among them.", "The values without an axis are for grains of all orientations side by side.", "While one sign of carrier conducts, the coefficient depends on how the relaxation time changes with energy, and not on its length. The second set of values has scattering in proportion to the density of states, which in doped crystals missed measurements by more, nearly always falling short, and sometimes had the wrong sign.", "The highest power factor is sought among the dopings of 10¹⁷ to 10²¹ per cm³ that give the coefficient the carriers' own sign, and leave the Fermi level within 0.5 eV of the gap.", "Doping only moves the Fermi level in the static crystal's bands, which is crude at 10²¹ per cm³. Phonon drag and polarons are left out, and whether the crystal can be so doped or so heated isn't calculated.", "The remaining notes are on the crystal's structure and ground state.", "r²SCAN puts Cu's and Ag's filled d levels too high, so such a compound's gap is typically 0.6 to 1.1 eV too narrow, and can close."], "caution": "Some of these results are doubtful; see the notes after them.", "structure": {"cell": {"a": 7.42, "c": 5.248}, "sites": [["Ag", "2d", "1/3", "2/3", 0.3497], ["Pt", "1a", 0, 0, 0], ["Pt", "3e", 0.5, 0, 0], ["Se", "6i", 0.1729, 0.8271, 0.7605]], "relaxed_in": "r²SCAN", "starting_structure": "a calculated one, made by putting other elements into a structure from the Materials Project or the Crystallography Open Database and relaxing it with the learned potential PET-OMat"}, "values": {"net_doping_per_cm3": [1e+18, 1e+19, 1e+20, 1e+21], "seebeck_coefficient_microvolt_per_K": {"300 K": [648, 450, 260, 95], "600 K": [-82, 498, 332, 139], "900 K": [-294, -147, 324, 167]}, "seebeck_coefficient_with_scattering_by_density_of_states_microvolt_per_K": {"300 K": [572, 376, 192, 69], "600 K": [-460, 304, 283, 108], "900 K": [-355, -347, 155, 134]}, "seebeck_coefficient_by_axis_microvolt_per_K": {"a": {"300 K": [652, 454, 264, 98], "600 K": [-153, 494, 336, 141], "900 K": [-326, -197, 317, 170]}, "c": {"300 K": [639, 441, 252, 88], "600 K": [187, 508, 325, 133], "900 K": [-116, 80, 341, 162]}}, "conductivity_over_relaxation_time_1e18_per_ohm_m_s": {"300 K": [0.025, 0.25, 2.5, 25], "600 K": [0.072, 0.24, 2.3, 21], "900 K": [1.1, 0.83, 2.0, 18]}, "conductivity_over_relaxation_time_by_axis_1e18_per_ohm_m_s": {"a": {"300 K": [0.026, 0.26, 2.6, 26], "600 K": [0.085, 0.25, 2.4, 23], "900 K": [1.3, 1.0, 2.2, 19]}, "c": {"300 K": [0.025, 0.24, 2.4, 22], "600 K": [0.045, 0.21, 2.1, 18], "900 K": [0.48, 0.46, 1.7, 15]}}, "undoped_seebeck_coefficient_microvolt_per_K": {"300 K": -681, "600 K": -394, "900 K": -305}, "undoped_seebeck_coefficient_with_scattering_by_density_of_states_microvolt_per_K": {"300 K": -922, "600 K": -492, "900 K": -354}, "undoped_seebeck_coefficient_by_axis_microvolt_per_K": {"a": {"300 K": -749, "600 K": -435, "900 K": -335}, "c": {"300 K": -391, "600 K": -192, "900 K": -135}}, "undoped_conductivity_over_relaxation_time_1e18_per_ohm_m_s": {"300 K": 0.00013, "600 K": 0.096, "900 K": 1.1}, "undoped_conductivity_over_relaxation_time_by_axis_1e18_per_ohm_m_s": {"a": {"300 K": 0.00016, "600 K": 0.12, "900 K": 1.4}, "c": {"300 K": 7.4e-05, "600 K": 0.048, "900 K": 0.49}}, "undoped_carriers_of_each_sign_per_cm3": {"300 K": 860000000000000.0, "600 K": 6.9e+17, "900 K": 8.7e+18}, "fermi_level_below_the_valence_band_top_eV": {"300 K": [-0.12, -0.06, 0.0, 0.1], "600 K": [-0.3, -0.19, -0.07, 0.08], "900 K": [-0.35, -0.31, -0.16, 0.04]}, "conductivity_mass_in_electron_masses": {"300 K": [1.1, 1.1, 1.1, 1.1], "600 K": [1.2, 1.2, 1.2, 1.3], "900 K": [1.4, 1.4, 1.5, 1.6]}, "seebeck_mass_in_electron_masses": {"300 K": [3.3, 3.3, 3.4, 3.4], "600 K": [3.1, 3.1, 3.1, 2.7], "900 K": [2.7, 2.7, 2.6, 2.4]}, "highest_power_factor_over_relaxation_time_1e10_W_per_m_K2_s": {"300 K": 26, "600 K": 44, "900 K": 50}, "doping_at_that_power_factor_per_cm3": {"300 K": 5e+20, "600 K": 6e+20, "900 K": 8e+20}, "seebeck_coefficient_at_that_power_factor_microvolt_per_K": {"300 K": 138, "600 K": 178, "900 K": 187}, "gap_of_these_bands_eV": 0.55}, "ground_state": {"method": "r²SCAN", "program": "dft", "energy_above_hull_meV_per_atom": 0, "magnetic_order": "none"}, "notes_on_the_results": {"notes": ["The bands are r²SCAN's, corrected by a fit to HSE06's own levels at 48 k-points. Near the edges the fit misses a point that is left out of it by about 14 meV, on average.", "The bands have a gap of 0.55 eV, against a gap of 0.24 eV in r²SCAN with spin–orbit coupling. HSE06 was made self-consistent on a thin k-mesh, which can widen a narrow gap by about 0.05 eV.", "Within 0.3 eV of their top, the valence bands have maxima at a point near k = (0.33, 0.33, 0.26) (4 valleys) and at a point near k = (0.45, 0, 0.13) (6 valleys, 0.28 eV lower). Here k is in the reciprocal axes of the conventional cell. Near the valence band's top the fit misses one of HSE06's own levels by 42 meV, so a valley there may be only the fit's, and the holes' masses and coefficients may be well off. Valleys with a barrier of under 15 meV between them count as one.", "The undoped crystal's own electrons and holes change the coefficient by 10 μV/K or more up to 10¹⁹ per cm³ at 600 K and up to 10²⁰ at 900 K, and the second set's often at heavier doping and lower temperature too. Those values, of which some even have their sign reversed, hang on the gap, and on giving electrons and holes the same relaxation time."]}, "run_times": {"this_property": ["r²SCAN+SOC single point with band energies, 10 runs (12 atoms, 96 k-points): from 13 s (bands at 26 k-points) to 66 s (bands at 68 k-points) on 16 vCPUs, summing to 6.9 min.", "Gaussian-process model of a hybrid's correction to the bands, 4 runs: 2 to 3 s each on 4 vCPUs (Intel Xeon), summing to 9 s.", "HSE06+SOC single point with band energies, 6 runs (12 atoms, 18 k-points, light settings): from 78 s (bands at 6 k-points) to 3.6 min (bands at 9 k-points) on 32 vCPUs, summing to 14 min.", "BoltzTraP2, band interpolation and Boltzmann transport (12 atoms, 8 bands, 419 irreducible k-points): 15 s on 4 vCPUs (Intel Xeon).", "BoltzTraP2, band interpolation and search for valleys (12 atoms, 8 bands, 419 irreducible k-points): 11 s on 4 vCPUs (Intel Xeon).", "Together these used 9.5 vCPU-hours."]}}